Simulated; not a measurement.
{"material": "amorphous Ta₀.₆Nb₀.₄O₁.₅₂N₀.₆₅ on GaN", "family": "amorphous insulators on GaN and silicon carbide", "design": {"channel": "GaN", "host": "Ta", "guest": "Nb", "share": 0.4, "nitrogen": 0.3}, "what": "one periodic stack of amorphous Ta₀.₆Nb₀.₄O₁.₅₂N₀.₆₅ and GaN(0001), with two interfaces", "formula": "Ga120Nb14Ta21H18N145O59", "method": "Quenched from the melt with the learned potential PET-MAD, and partly relaxed in r²SCAN with the channel's inner planes held. The barriers use this stack's line-up, HSE06 edges for the channel, and dielectric-dependent PBE0 edges for the vibrating glass. The channel is two mirrored halves, whose backs are capped with hydrogen and face each other across a gap.", "check_against_measurements": {"summary": "Barriers for holes were compared with 18 photoemission values from three groups, mostly of simple oxides on GaN. A change of insulator within one group's values was 0.63 eV off, against 1.03 eV for predicting no change, but among the metal oxides alone it was hardly better than predicting no change. Barriers for electrons failed the same check (1.6 eV off, no better than no change), and oxynitrides, the interface's own dipole and the other properties are unchecked.", "properties": {"barrier for holes": {"bar": "missed, with an error in a change of 0.63 eV, where 0.5 was allowed and predicting no change gives 1.03", "least_change_taken_as_resolved": "0.65 eV"}}, "failed": {"barrier for electrons": "an error in a change of 1.63 eV, against a bar of 0.50 and 1.60 for predicting no change"}}, "known_limit": "Against 12 measured cases on GaN and SiC, ten of this method's conduction edges were within about 0.8 eV, as often high as low. MgO's was about 3 eV too low, and that of an oxide of Al and Ti 1.5 eV too high. So a change in the barrier for electrons between insulators was no better than predicting none.", "caveats": ["By our own rule, a cell is partly crystallised if its cations' strongest Bragg peak is over half a perfect crystal's. Glassy ones have 0.15 to 0.4 of it, and some lie between.", "The hybrid's gaps of these glasses can miss those of real films by about 2 eV either way. Silica's is 9.9 eV against a measured 8.9 (Afanas'ev and Stesmans, 2000), and MgO's barriers on GaN are 2.3 eV for holes and 0.1 for electrons, against a measured 1.2 and 2.8 (Supardan and colleagues, 2019)."], "against_photoemission": "This very pair wasn't compared. In the check's Ta₂O₅ on GaN, the insulator's conduction edge over the channel's valence edge is 0.78 eV above one group's measured value, and the barrier for holes is 0.44 eV above one group's measured value. Nitrogen moves the valence edge, and this design may miss by another amount.", "quench_ps": 13.8, "partly_crystallised": false, "strongest_bragg_peak_of_the_cations": 0.307, "barriers_ev": {"electrons": 0.303, "holes": 0.042}, "r2scan_gap_at_one_k_point_ev": 2.335, "largest_force_left_ev_angstrom": 0.071, "structure_from_learned_potential": {"lattice_angstrom": [[9.567, 5.524, 0.0], [-9.567, 5.524, 0.0], [0.0, 0.0, 49.644]], "sites_fractional": [["Ga", 0.0004, 0.4992, 0.5645], ["Ga", 0.1654, 0.8325, 0.5649], ["Ga", 0.0003, 0.9981, 0.5653], ["Ga", 0.1631, 0.3293, 0.5646], ["Ga", 0.3308, 0.6667, 0.5641], ["Ga", 0.334, 0.1653, 0.5645], ["Ga", 0.4992, 0.4961, 0.5638], ["Ga", 0.6636, 0.8313, 0.564], ["Ga", 0.4977, 0.9978, 0.5642], ["Ga", 0.6653, 0.3299, 0.5658], ["Ga", 0.8325, 0.6659, 0.5642], ["Ga", 0.8326, 0.1675, 0.5657], ["N", 0.1646, 0.6662, 0.5515], ["N", 0.332, 0.998, 0.5516], ["N", 0.166, 0.1645, 0.5521], ["N", 0.3311, 0.4981, 0.553], ["N", 0.4975, 0.832, 0.5512], ["N", 0.5003, 0.3305, 0.5511], ["N", 0.6652, 0.6651, 0.5521], ["N", 0.8335, 0.9997, 0.5533], ["N", 0.6652, 0.1638, 0.552], ["N", 0.8318, 0.4978, 0.5529], ["N", 0.999, 0.8328, 0.5516], ["N", 0.9989, 0.3321, 0.5518], ["Ga", 0.1664, 0.6669, 0.5126], ["Ga", 0.3332, 0.9997, 0.5127], ["Ga", 0.1667, 0.1662, 0.5128], ["Ga", 0.3329, 0.4997, 0.513], ["Ga", 0.4995, 0.8335, 0.5124], ["Ga", 0.5002, 0.3324, 0.5125], ["Ga", 0.6666, 0.6665, 0.5127], ["Ga", 0.8338, 0.0005, 0.5133], ["Ga", 0.6665, 0.1664, 0.5129], ["Ga", 0.8329, 0.4993, 0.5131], ["Ga", 0.0004, 0.8337, 0.5127], ["Ga", 0.9997, 0.3331, 0.5127], ["N", 0.0, 0.5, 0.5], ["N", 0.1667, 0.8333, 0.5], ["N", 0.0, 0.0, 0.5], ["N", 0.1667, 0.3333, 0.5], ["N", 0.3333, 0.6667, 0.5], ["N", 0.3333, 0.1667, 0.5], ["N", 0.5, 0.5, 0.5], ["N", 0.6667, 0.8333, 0.5], ["N", 0.5, 0.0, 0.5], ["N", 0.6667, 0.3333, 0.5], ["N", 0.8333, 0.6667, 0.5], ["N", 0.8333, 0.1667, 0.5], ["Ga", 0.0, 0.5, 0.4605], ["Ga", 0.1667, 0.8333, 0.4605], ["Ga", 0.0, 0.0, 0.4605], ["Ga", 0.1667, 0.3333, 0.4605], ["Ga", 0.3333, 0.6667, 0.4605], ["Ga", 0.3333, 0.1667, 0.4605], ["Ga", 0.5, 0.5, 0.4605], ["Ga", 0.6667, 0.8333, 0.4605], ["Ga", 0.5, 0.0, 0.4605], ["Ga", 0.6667, 0.3333, 0.4605], ["Ga", 0.8333, 0.6667, 0.4605], ["Ga", 0.8333, 0.1667, 0.4605], ["N", 0.1667, 0.6667, 0.4477], ["N", 0.3333, 1.0, 0.4477], ["N", 0.1667, 0.1667, 0.4477], ["N", 0.3333, 0.5, 0.4477], ["N", 0.5, 0.8333, 0.4477], ["N", 0.5, 0.3333, 0.4477], ["N", 0.6667, 0.6667, 0.4477], ["N", 0.8333, 1.0, 0.4477], ["N", 0.6667, 0.1667, 0.4477], ["N", 0.8333, 0.5, 0.4477], ["N", 0.0, 0.8333, 0.4477], ["N", 1.0, 0.3333, 0.4477], ["Ga", 0.1667, 0.6667, 0.4082], ["Ga", 0.3333, 1.0, 0.4082], ["Ga", 0.1667, 0.1667, 0.4082], ["Ga", 0.3333, 0.5, 0.4082], ["Ga", 0.5, 0.8333, 0.4082], ["Ga", 0.5, 0.3333, 0.4082], ["Ga", 0.6667, 0.6667, 0.4082], ["Ga", 0.8333, 1.0, 0.4082], ["Ga", 0.6667, 0.1667, 0.4082], ["Ga", 0.8333, 0.5, 0.4082], ["Ga", 0.0, 0.8333, 0.4082], ["Ga", 1.0, 0.3333, 0.4082], ["N", 0.0, 0.5, 0.3953], ["N", 0.1667, 0.8333, 0.3953], ["N", 0.0, 0.0, 0.3953], ["N", 0.1667, 0.3333, 0.3953], ["N", 0.3333, 0.6667, 0.3953], ["N", 0.3333, 0.1667, 0.3953], ["N", 0.5, 0.5, 0.3953], ["N", 0.6667, 0.8333, 0.3953], ["N", 0.5, 0.0, 0.3953], ["N", 0.6667, 0.3333, 0.3953], ["N", 0.8333, 0.6667, 0.3953], ["N", 0.8333, 0.1667, 0.3953], ["Ga", 0.0, 0.5, 0.3559], ["Ga", 0.1667, 0.8333, 0.3559], ["Ga", 0.0, 0.0, 0.3559], ["Ga", 0.1667, 0.3333, 0.3559], ["Ga", 0.3333, 0.6667, 0.3559], ["Ga", 0.3333, 0.1667, 0.3559], ["Ga", 0.5, 0.5, 0.3559], ["Ga", 0.6667, 0.8333, 0.3559], ["Ga", 0.5, 0.0, 0.3559], ["Ga", 0.6667, 0.3333, 0.3559], ["Ga", 0.8333, 0.6667, 0.3559], ["Ga", 0.8333, 0.1667, 0.3559], ["N", 0.1667, 0.6667, 0.343], ["N", 0.3333, 1.0, 0.343], ["N", 0.1667, 0.1667, 0.343], ["N", 0.3333, 0.5, 0.343], ["N", 0.5, 0.8333, 0.343], ["N", 0.5, 0.3333, 0.343], ["N", 0.6667, 0.6667, 0.343], ["N", 0.8333, 1.0, 0.343], ["N", 0.6667, 0.1667, 0.343], ["N", 0.8333, 0.5, 0.343], ["N", 0.0, 0.8333, 0.343], ["N", 1.0, 0.3333, 0.343], ["H", 0.3333, 1.0, 0.3225], ["H", 0.1667, 0.1667, 0.3225], ["H", 0.3333, 0.5, 0.3225], ["H", 0.5, 0.8333, 0.3225], ["H", 0.6667, 0.6667, 0.3225], ["H", 0.6667, 0.1667, 0.3225], ["H", 0.8333, 0.5, 0.3225], ["H", 0.0, 0.8333, 0.3225], ["H", 1.0, 0.3333, 0.3225], ["Ga", 0.0016, 0.502, 0.0009], ["Ga", 0.1642, 0.8358, 0.0004], ["Ga", 0.9983, 0.0046, 0.0032], ["Ga", 0.1675, 0.3331, 0.9986], ["Ga", 0.3317, 0.6668, 0.9979], ["Ga", 0.3331, 0.167, 0.0022], ["Ga", 0.5032, 0.5044, 0.001], ["Ga", 0.666, 0.8365, 0.0004], ["Ga", 0.4955, 0.9979, 0.9969], ["Ga", 0.6683, 0.3386, 0.0002], ["Ga", 0.8354, 0.6752, 0.0009], ["Ga", 0.8305, 0.1676, 0.9988], ["N", 0.1665, 0.6677, 0.0129], ["N", 0.3346, 0.0008, 0.0129], ["N", 0.1687, 0.1717, 0.0143], ["N", 0.333, 0.5011, 0.0119], ["N", 0.4962, 0.8327, 0.012], ["N", 0.5011, 0.3353, 0.0129], ["N", 0.668, 0.6721, 0.014], ["N", 0.8302, 0.0047, 0.0141], ["N", 0.6617, 0.1671, 0.0118], ["N", 0.836, 0.5059, 0.0128], ["N", 0.0011, 0.8376, 0.0141], ["N", 0.9998, 0.3325, 0.0122], ["Ga", 0.1672, 0.6668, 0.0521], ["Ga", 0.3343, 0.9997, 0.0521], ["Ga", 0.1672, 0.1681, 0.053], ["Ga", 0.333, 0.5004, 0.0517], ["Ga", 0.4991, 0.8333, 0.0515], ["Ga", 0.5006, 0.3337, 0.0524], ["Ga", 0.6671, 0.6679, 0.0527], ["Ga", 0.8323, 0.0007, 0.0527], ["Ga", 0.6654, 0.1659, 0.0515], ["Ga", 0.834, 0.5009, 0.0523], ["Ga", 0.0005, 0.8334, 0.0529], ["Ga", 0.9999, 0.3324, 0.0519], ["N", 0.0, 0.5, 0.0652], ["N", 0.1667, 0.8333, 0.0652], ["N", 0.0, 0.0, 0.0652], ["N", 0.1667, 0.3333, 0.0652], ["N", 0.3333, 0.6667, 0.0652], ["N", 0.3333, 0.1667, 0.0652], ["N", 0.5, 0.5, 0.0652], ["N", 0.6667, 0.8333, 0.0652], ["N", 0.5, 0.0, 0.0652], ["N", 0.6667, 0.3333, 0.0652], ["N", 0.8333, 0.6667, 0.0652], ["N", 0.8333, 0.1667, 0.0652], ["Ga", 0.0, 0.5, 0.1046], ["Ga", 0.1667, 0.8333, 0.1046], ["Ga", 0.0, 0.0, 0.1046], ["Ga", 0.1667, 0.3333, 0.1046], ["Ga", 0.3333, 0.6667, 0.1046], ["Ga", 0.3333, 0.1667, 0.1046], ["Ga", 0.5, 0.5, 0.1046], ["Ga", 0.6667, 0.8333, 0.1046], ["Ga", 0.5, 0.0, 0.1046], ["Ga", 0.6667, 0.3333, 0.1046], ["Ga", 0.8333, 0.6667, 0.1046], ["Ga", 0.8333, 0.1667, 0.1046], ["N", 0.1667, 0.6667, 0.1175], ["N", 0.3333, 1.0, 0.1175], ["N", 0.1667, 0.1667, 0.1175], ["N", 0.3333, 0.5, 0.1175], ["N", 0.5, 0.8333, 0.1175], ["N", 0.5, 0.3333, 0.1175], ["N", 0.6667, 0.6667, 0.1175], ["N", 0.8333, 1.0, 0.1175], ["N", 0.6667, 0.1667, 0.1175], ["N", 0.8333, 0.5, 0.1175], ["N", 0.0, 0.8333, 0.1175], ["N", 1.0, 0.3333, 0.1175], ["Ga", 0.1667, 0.6667, 0.1569], ["Ga", 0.3333, 1.0, 0.1569], ["Ga", 0.1667, 0.1667, 0.1569], ["Ga", 0.3333, 0.5, 0.1569], ["Ga", 0.5, 0.8333, 0.1569], ["Ga", 0.5, 0.3333, 0.1569], ["Ga", 0.6667, 0.6667, 0.1569], ["Ga", 0.8333, 1.0, 0.1569], ["Ga", 0.6667, 0.1667, 0.1569], ["Ga", 0.8333, 0.5, 0.1569], ["Ga", 0.0, 0.8333, 0.1569], ["Ga", 1.0, 0.3333, 0.1569], ["N", 0.0, 0.5, 0.1698], ["N", 0.1667, 0.8333, 0.1698], ["N", 0.0, 0.0, 0.1698], ["N", 0.1667, 0.3333, 0.1698], ["N", 0.3333, 0.6667, 0.1698], ["N", 0.3333, 0.1667, 0.1698], ["N", 0.5, 0.5, 0.1698], ["N", 0.6667, 0.8333, 0.1698], ["N", 0.5, 0.0, 0.1698], ["N", 0.6667, 0.3333, 0.1698], ["N", 0.8333, 0.6667, 0.1698], ["N", 0.8333, 0.1667, 0.1698], ["Ga", 0.0, 0.5, 0.2093], ["Ga", 0.1667, 0.8333, 0.2093], ["Ga", 0.0, 0.0, 0.2093], ["Ga", 0.1667, 0.3333, 0.2093], ["Ga", 0.3333, 0.6667, 0.2093], ["Ga", 0.3333, 0.1667, 0.2093], ["Ga", 0.5, 0.5, 0.2093], ["Ga", 0.6667, 0.8333, 0.2093], ["Ga", 0.5, 0.0, 0.2093], ["Ga", 0.6667, 0.3333, 0.2093], ["Ga", 0.8333, 0.6667, 0.2093], ["Ga", 0.8333, 0.1667, 0.2093], ["N", 0.1667, 0.6667, 0.2222], ["N", 0.3333, 1.0, 0.2222], ["N", 0.1667, 0.1667, 0.2222], ["N", 0.3333, 0.5, 0.2222], ["N", 0.5, 0.8333, 0.2222], ["N", 0.5, 0.3333, 0.2222], ["N", 0.6667, 0.6667, 0.2222], ["N", 0.8333, 1.0, 0.2222], ["N", 0.6667, 0.1667, 0.2222], ["N", 0.8333, 0.5, 0.2222], ["N", 0.0, 0.8333, 0.2222], ["N", 1.0, 0.3333, 0.2222], ["H", 0.3333, 1.0, 0.2427], ["H", 0.1667, 0.1667, 0.2427], ["H", 0.3333, 0.5, 0.2427], ["H", 0.5, 0.8333, 0.2427], ["H", 0.6667, 0.6667, 0.2427], ["H", 0.6667, 0.1667, 0.2427], ["H", 0.8333, 0.5, 0.2427], ["H", 0.0, 0.8333, 0.2427], ["H", 1.0, 0.3333, 0.2427], ["Nb", 0.8197, 0.5798, 0.7936], ["O", 0.5086, 0.4051, 0.8657], ["O", 0.5558, 0.9419, 0.9022], ["O", 0.0136, 0.99, 0.6035], ["O", 0.988, 0.3804, 0.9152], ["O", 0.4861, 0.1493, 0.6438], ["Nb", 0.1512, 0.1714, 0.6288], ["Nb", 0.6841, 0.5477, 0.9401], ["Ta", 0.7438, 0.7604, 0.7397], ["O", 0.9242, 0.5381, 0.7677], ["O", 0.035, 0.6919, 0.6453], ["O", 0.7076, 0.3868, 0.9631], ["O", 0.8942, 0.8035, 0.657], ["N", 0.8092, 0.6802, 0.7143], ["O", 0.7079, 0.8343, 0.6949], ["N", 0.1711, 0.3271, 0.958], ["Ta", 0.3687, 0.5571, 0.7339], ["O", 0.4725, 0.113, 0.7666], ["O", 0.4892, 0.987, 0.6027], ["O", 0.5496, 0.522, 0.9653], ["O", 0.8523, 0.6943, 0.6011], ["O", 0.5874, 0.4722, 0.6539], ["O", 0.1296, 0.2925, 0.6017], ["O", 0.8344, 0.7047, 0.9637], ["O", 0.6594, 0.2056, 0.9173], ["N", 0.364, 0.4284, 0.7569], ["O", 0.0404, 0.9611, 0.9212], ["N", 0.0185, 0.1864, 0.6483], ["Ta", 0.1483, 0.9822, 0.8896], ["O", 0.3807, 0.4937, 0.6988], ["O", 0.9743, 0.4946, 0.8692], ["Ta", 0.5018, 0.8219, 0.6252], ["O", 0.9353, 0.4335, 0.7192], ["O", 0.1514, 0.2882, 0.8039], ["O", 0.0603, 0.0204, 0.8171], ["Ta", 0.1655, 0.4829, 0.9411], ["Ta", 0.8309, 0.3466, 0.9401], ["O", 0.0311, 0.5071, 0.6015], ["Nb", 0.5067, 0.3303, 0.6224], ["O", 0.5344, 0.1588, 0.8612], ["Ta", 0.8475, 0.8756, 0.9411], ["N", 0.6933, 0.8721, 0.9627], ["N", 0.7968, 0.1775, 0.9605], ["Nb", 0.6787, 0.1688, 0.6268], ["N", 0.8273, 0.1919, 0.6036], ["Nb", 0.1133, 0.4282, 0.8723], ["N", 0.3361, 0.1557, 0.6028], ["N", 0.9996, 0.0196, 0.9657], ["O", 0.3489, 0.0024, 0.724], ["Nb", 0.9093, 0.681, 0.6843], ["N", 0.9533, 0.7078, 0.8168], ["O", 0.819, 0.4948, 0.6755], ["Nb", 0.2712, 0.9922, 0.7597], ["Nb", 0.9873, 0.6026, 0.8989], ["Nb", 0.6817, 0.9737, 0.6856], ["N", 0.1645, 0.8339, 0.6033], ["Ta", 0.1289, 0.1988, 0.8374], ["O", 0.2271, 0.565, 0.853], ["Ta", 0.1912, 0.268, 0.7674], ["O", 0.3376, 0.2177, 0.8274], ["O", 0.1634, 0.6513, 0.9156], ["N", 0.2634, 0.1866, 0.9067], ["O", 0.3104, 0.1605, 0.9647], ["N", 0.6271, 0.9785, 0.6478], ["Nb", 0.3011, 0.8215, 0.9422], ["Ta", 0.6707, 0.005, 0.9418], ["Ta", 0.8752, 0.1375, 0.7368], ["O", 0.0069, 0.2632, 0.8497], ["O", 0.2478, 0.9202, 0.7978], ["Ta", 0.3659, 0.3709, 0.8954], ["O", 0.3287, 0.8281, 0.642], ["O", 0.2536, 0.343, 0.8619], ["O", 0.2549, 0.4601, 0.9058], ["O", 0.5242, 0.4339, 0.9168], ["N", 0.1917, 0.1017, 0.7582], ["Ta", 0.4369, 0.4931, 0.6625], ["O", 0.0139, 0.7753, 0.8889], ["N", 0.8222, 0.288, 0.6514], ["O", 0.8552, 0.9588, 0.743], ["O", 0.0002, 0.4716, 0.9625], ["O", 0.6559, 0.4156, 0.8146], ["N", 0.318, 0.3258, 0.6451], ["O", 0.7216, 0.1371, 0.7522], ["O", 0.464, 0.6585, 0.6462], ["Ta", 0.5166, 0.2966, 0.8393], ["N", 0.1786, 0.8331, 0.9628], ["Ta", 0.8047, 0.3287, 0.6925], ["O", 0.1695, 0.0038, 0.6441], ["Ta", 0.5124, 0.0764, 0.8964], ["O", 0.0705, 0.0587, 0.8674], ["N", 0.8214, 0.5028, 0.9186], ["Ta", 0.1629, 0.656, 0.6261], ["O", 0.4992, 0.4609, 0.6], ["O", 0.3259, 0.686, 0.6015], ["N", 0.7601, 0.6787, 0.7722], ["O", 0.066, 0.6963, 0.7031], ["O", 0.8101, 0.993, 0.9187], ["Nb", 0.9866, 0.3181, 0.6297], ["Ta", 0.3208, 0.0006, 0.6254], ["O", 0.625, 0.8211, 0.6002], ["Ta", 0.9879, 0.8207, 0.6238], ["N", 0.646, 0.3086, 0.6039], ["Nb", 0.1138, 0.8862, 0.823], ["N", 0.2982, 0.6481, 0.9594], ["O", 0.2115, 0.9299, 0.8561], ["O", 0.5476, 0.7069, 0.7393], ["N", 0.6266, 0.2518, 0.7074], ["N", 0.4844, 0.9621, 0.9576], ["O", 0.5482, 0.9504, 0.7114], ["N", 0.0538, 0.2769, 0.7466], ["N", 0.8358, 0.1533, 0.6991], ["O", 0.737, 0.7081, 0.9189], ["Nb", 0.1617, 0.1461, 0.9463], ["O", 0.3212, 0.9729, 0.9074], ["Ta", 0.058, 0.6154, 0.7383], ["Ta", 0.5452, 0.1007, 0.7321], ["O", 0.2224, 0.6005, 0.7397], ["O", 0.1378, 0.4988, 0.646], ["O", 0.1287, 0.7946, 0.7522]]}, "structure_after_r2scan": {"lattice_angstrom": [[9.567, 5.524, 0.0], [-9.567, 5.524, 0.0], [0.0, 0.0, 49.644]], "sites_fractional": [["Ga", 0.0006, 0.4994, 0.5645], ["Ga", 0.165, 0.8324, 0.5652], ["Ga", 0.9997, 0.9975, 0.5655], ["Ga", 0.1622, 0.3287, 0.5648], ["Ga", 0.3305, 0.6665, 0.5641], ["Ga", 0.3334, 0.1651, 0.5651], ["Ga", 0.4988, 0.4955, 0.5644], ["Ga", 0.6635, 0.8313, 0.564], ["Ga", 0.4976, 0.9976, 0.5643], ["Ga", 0.6651, 0.3299, 0.566], ["Ga", 0.8321, 0.6656, 0.5644], ["Ga", 0.8322, 0.1673, 0.5659], ["N", 0.1648, 0.6664, 0.5515], ["N", 0.3321, 0.9982, 0.5519], ["N", 0.1654, 0.1642, 0.5523], ["N", 0.3308, 0.4976, 0.5532], ["N", 0.4973, 0.8317, 0.5513], ["N", 0.4997, 0.3302, 0.5514], ["N", 0.6646, 0.6645, 0.5523], ["N", 0.8334, 0.9997, 0.5533], ["N", 0.665, 0.1639, 0.5521], ["N", 0.832, 0.4978, 0.5529], ["N", 0.9986, 0.8325, 0.5517], ["N", 0.9985, 0.3321, 0.5519], ["Ga", 0.1664, 0.6671, 0.5126], ["Ga", 0.3332, 0.9998, 0.5129], ["Ga", 0.1667, 0.1661, 0.513], ["Ga", 0.3329, 0.4996, 0.5132], ["Ga", 0.4995, 0.8335, 0.5124], ["Ga", 0.5001, 0.3324, 0.5128], ["Ga", 0.6665, 0.6663, 0.5128], ["Ga", 0.8339, 0.0006, 0.5133], ["Ga", 0.6665, 0.1665, 0.513], ["Ga", 0.8329, 0.4993, 0.5132], ["Ga", 0.0003, 0.8336, 0.5128], ["Ga", 0.9997, 0.3331, 0.5128], ["N", 0.0, 0.5, 0.5], ["N", 0.1667, 0.8333, 0.5], ["N", 0.0, 0.0, 0.5], ["N", 0.1667, 0.3333, 0.5], ["N", 0.3333, 0.6667, 0.5], ["N", 0.3333, 0.1667, 0.5], ["N", 0.5, 0.5, 0.5], ["N", 0.6667, 0.8333, 0.5], ["N", 0.5, 0.0, 0.5], ["N", 0.6667, 0.3333, 0.5], ["N", 0.8333, 0.6667, 0.5], ["N", 0.8333, 0.1667, 0.5], ["Ga", 0.0, 0.5, 0.4605], ["Ga", 0.1667, 0.8333, 0.4605], ["Ga", 0.0, 0.0, 0.4605], ["Ga", 0.1667, 0.3333, 0.4605], ["Ga", 0.3333, 0.6667, 0.4605], ["Ga", 0.3333, 0.1667, 0.4605], ["Ga", 0.5, 0.5, 0.4605], ["Ga", 0.6667, 0.8333, 0.4605], ["Ga", 0.5, 0.0, 0.4605], ["Ga", 0.6667, 0.3333, 0.4605], ["Ga", 0.8333, 0.6667, 0.4605], ["Ga", 0.8333, 0.1667, 0.4605], ["N", 0.1667, 0.6667, 0.4477], ["N", 0.3333, 1.0, 0.4477], ["N", 0.1667, 0.1667, 0.4477], ["N", 0.3333, 0.5, 0.4477], ["N", 0.5, 0.8333, 0.4477], ["N", 0.5, 0.3333, 0.4477], ["N", 0.6667, 0.6667, 0.4477], ["N", 0.8333, 1.0, 0.4477], ["N", 0.6667, 0.1667, 0.4477], ["N", 0.8333, 0.5, 0.4477], ["N", 0.0, 0.8333, 0.4477], ["N", 1.0, 0.3333, 0.4477], ["Ga", 0.1667, 0.6667, 0.4082], ["Ga", 0.3333, 1.0, 0.4082], ["Ga", 0.1667, 0.1667, 0.4082], ["Ga", 0.3333, 0.5, 0.4082], ["Ga", 0.5, 0.8333, 0.4082], ["Ga", 0.5, 0.3333, 0.4082], ["Ga", 0.6667, 0.6667, 0.4082], ["Ga", 0.8333, 1.0, 0.4082], ["Ga", 0.6667, 0.1667, 0.4082], ["Ga", 0.8333, 0.5, 0.4082], ["Ga", 0.0, 0.8333, 0.4082], ["Ga", 1.0, 0.3333, 0.4082], ["N", 0.0, 0.5, 0.3953], ["N", 0.1667, 0.8333, 0.3953], ["N", 0.0, 0.0, 0.3953], ["N", 0.1667, 0.3333, 0.3953], ["N", 0.3333, 0.6667, 0.3953], ["N", 0.3333, 0.1667, 0.3953], ["N", 0.5, 0.5, 0.3953], ["N", 0.6667, 0.8333, 0.3953], ["N", 0.5, 0.0, 0.3953], ["N", 0.6667, 0.3333, 0.3953], ["N", 0.8333, 0.6667, 0.3953], ["N", 0.8333, 0.1667, 0.3953], ["Ga", 0.0, 0.5, 0.3559], ["Ga", 0.1667, 0.8333, 0.3559], ["Ga", 0.0, 0.0, 0.3559], ["Ga", 0.1667, 0.3333, 0.3559], ["Ga", 0.3333, 0.6667, 0.3559], ["Ga", 0.3333, 0.1667, 0.3559], ["Ga", 0.5, 0.5, 0.3559], ["Ga", 0.6667, 0.8333, 0.3559], ["Ga", 0.5, 0.0, 0.3559], ["Ga", 0.6667, 0.3333, 0.3559], ["Ga", 0.8333, 0.6667, 0.3559], ["Ga", 0.8333, 0.1667, 0.3559], ["N", 0.1667, 0.6667, 0.343], ["N", 0.3333, 1.0, 0.343], ["N", 0.1667, 0.1667, 0.343], ["N", 0.3333, 0.5, 0.343], ["N", 0.5, 0.8333, 0.343], ["N", 0.5, 0.3333, 0.343], ["N", 0.6667, 0.6667, 0.343], ["N", 0.8333, 1.0, 0.343], ["N", 0.6667, 0.1667, 0.343], ["N", 0.8333, 0.5, 0.343], ["N", 0.0, 0.8333, 0.343], ["N", 1.0, 0.3333, 0.343], ["H", 0.3333, 1.0, 0.3225], ["H", 0.1667, 0.1667, 0.3225], ["H", 0.3333, 0.5, 0.3225], ["H", 0.5, 0.8333, 0.3225], ["H", 0.6667, 0.6667, 0.3225], ["H", 0.6667, 0.1667, 0.3225], ["H", 0.8333, 0.5, 0.3225], ["H", 0.0, 0.8333, 0.3225], ["H", 1.0, 0.3333, 0.3225], ["Ga", 0.0026, 0.5006, 0.0007], ["Ga", 0.1663, 0.8347, 0.0002], ["Ga", 0.0014, 0.0044, 0.0028], ["Ga", 0.1694, 0.3327, 0.999], ["Ga", 0.3329, 0.6654, 0.9981], ["Ga", 0.3349, 0.1664, 0.0025], ["Ga", 0.5058, 0.504, 0.0014], ["Ga", 0.6689, 0.8361, 0.0003], ["Ga", 0.4975, 0.9967, 0.9972], ["Ga", 0.67, 0.3386, 1.0], ["Ga", 0.8368, 0.675, 0.0009], ["Ga", 0.8316, 0.1675, 0.9989], ["N", 0.1675, 0.6665, 0.0129], ["N", 0.336, 0.9997, 0.0129], ["N", 0.1707, 0.1715, 0.0143], ["N", 0.3353, 0.5005, 0.0121], ["N", 0.4986, 0.8316, 0.0121], ["N", 0.503, 0.3346, 0.0131], ["N", 0.6703, 0.6723, 0.0142], ["N", 0.8332, 0.0049, 0.0138], ["N", 0.6632, 0.1673, 0.0119], ["N", 0.8377, 0.5057, 0.0126], ["N", 0.0034, 0.8372, 0.014], ["N", 0.0014, 0.3321, 0.0123], ["Ga", 0.1671, 0.6666, 0.052], ["Ga", 0.3344, 0.9994, 0.0521], ["Ga", 0.1672, 0.168, 0.053], ["Ga", 0.3332, 0.5003, 0.0518], ["Ga", 0.4994, 0.833, 0.0515], ["Ga", 0.5008, 0.3336, 0.0525], ["Ga", 0.6675, 0.6681, 0.0528], ["Ga", 0.8328, 0.0009, 0.0526], ["Ga", 0.6655, 0.166, 0.0515], ["Ga", 0.8342, 0.501, 0.0522], ["Ga", 0.0007, 0.8335, 0.0528], ["Ga", 0.0, 0.3323, 0.0519], ["N", 0.0, 0.5, 0.0652], ["N", 0.1667, 0.8333, 0.0652], ["N", 0.0, 0.0, 0.0652], ["N", 0.1667, 0.3333, 0.0652], ["N", 0.3333, 0.6667, 0.0652], ["N", 0.3333, 0.1667, 0.0652], ["N", 0.5, 0.5, 0.0652], ["N", 0.6667, 0.8333, 0.0652], ["N", 0.5, 0.0, 0.0652], ["N", 0.6667, 0.3333, 0.0652], ["N", 0.8333, 0.6667, 0.0652], ["N", 0.8333, 0.1667, 0.0652], ["Ga", 0.0, 0.5, 0.1046], ["Ga", 0.1667, 0.8333, 0.1046], ["Ga", 0.0, 0.0, 0.1046], ["Ga", 0.1667, 0.3333, 0.1046], ["Ga", 0.3333, 0.6667, 0.1046], ["Ga", 0.3333, 0.1667, 0.1046], ["Ga", 0.5, 0.5, 0.1046], ["Ga", 0.6667, 0.8333, 0.1046], ["Ga", 0.5, 0.0, 0.1046], ["Ga", 0.6667, 0.3333, 0.1046], ["Ga", 0.8333, 0.6667, 0.1046], ["Ga", 0.8333, 0.1667, 0.1046], ["N", 0.1667, 0.6667, 0.1175], ["N", 0.3333, 1.0, 0.1175], ["N", 0.1667, 0.1667, 0.1175], ["N", 0.3333, 0.5, 0.1175], ["N", 0.5, 0.8333, 0.1175], ["N", 0.5, 0.3333, 0.1175], ["N", 0.6667, 0.6667, 0.1175], ["N", 0.8333, 1.0, 0.1175], ["N", 0.6667, 0.1667, 0.1175], ["N", 0.8333, 0.5, 0.1175], ["N", 0.0, 0.8333, 0.1175], ["N", 1.0, 0.3333, 0.1175], ["Ga", 0.1667, 0.6667, 0.1569], ["Ga", 0.3333, 1.0, 0.1569], ["Ga", 0.1667, 0.1667, 0.1569], ["Ga", 0.3333, 0.5, 0.1569], ["Ga", 0.5, 0.8333, 0.1569], ["Ga", 0.5, 0.3333, 0.1569], ["Ga", 0.6667, 0.6667, 0.1569], ["Ga", 0.8333, 1.0, 0.1569], ["Ga", 0.6667, 0.1667, 0.1569], ["Ga", 0.8333, 0.5, 0.1569], ["Ga", 0.0, 0.8333, 0.1569], ["Ga", 1.0, 0.3333, 0.1569], ["N", 0.0, 0.5, 0.1698], ["N", 0.1667, 0.8333, 0.1698], ["N", 0.0, 0.0, 0.1698], ["N", 0.1667, 0.3333, 0.1698], ["N", 0.3333, 0.6667, 0.1698], ["N", 0.3333, 0.1667, 0.1698], ["N", 0.5, 0.5, 0.1698], ["N", 0.6667, 0.8333, 0.1698], ["N", 0.5, 0.0, 0.1698], ["N", 0.6667, 0.3333, 0.1698], ["N", 0.8333, 0.6667, 0.1698], ["N", 0.8333, 0.1667, 0.1698], ["Ga", 0.0, 0.5, 0.2093], ["Ga", 0.1667, 0.8333, 0.2093], ["Ga", 0.0, 0.0, 0.2093], ["Ga", 0.1667, 0.3333, 0.2093], ["Ga", 0.3333, 0.6667, 0.2093], ["Ga", 0.3333, 0.1667, 0.2093], ["Ga", 0.5, 0.5, 0.2093], ["Ga", 0.6667, 0.8333, 0.2093], ["Ga", 0.5, 0.0, 0.2093], ["Ga", 0.6667, 0.3333, 0.2093], ["Ga", 0.8333, 0.6667, 0.2093], ["Ga", 0.8333, 0.1667, 0.2093], ["N", 0.1667, 0.6667, 0.2222], ["N", 0.3333, 1.0, 0.2222], ["N", 0.1667, 0.1667, 0.2222], ["N", 0.3333, 0.5, 0.2222], ["N", 0.5, 0.8333, 0.2222], ["N", 0.5, 0.3333, 0.2222], ["N", 0.6667, 0.6667, 0.2222], ["N", 0.8333, 1.0, 0.2222], ["N", 0.6667, 0.1667, 0.2222], ["N", 0.8333, 0.5, 0.2222], ["N", 0.0, 0.8333, 0.2222], ["N", 1.0, 0.3333, 0.2222], ["H", 0.3333, 1.0, 0.2427], ["H", 0.1667, 0.1667, 0.2427], ["H", 0.3333, 0.5, 0.2427], ["H", 0.5, 0.8333, 0.2427], ["H", 0.6667, 0.6667, 0.2427], ["H", 0.6667, 0.1667, 0.2427], ["H", 0.8333, 0.5, 0.2427], ["H", 0.0, 0.8333, 0.2427], ["H", 1.0, 0.3333, 0.2427], ["Nb", 0.8197, 0.574, 0.7936], ["O", 0.5173, 0.3818, 0.8674], ["O", 0.5578, 0.9332, 0.9034], ["O", 0.0114, 0.9875, 0.6035], ["O", 0.9908, 0.3805, 0.9153], ["O", 0.4846, 0.1499, 0.6439], ["Nb", 0.1538, 0.1703, 0.6286], ["Nb", 0.6911, 0.5479, 0.9403], ["Ta", 0.7448, 0.754, 0.7404], ["O", 0.923, 0.5385, 0.7671], ["O", 0.0345, 0.6909, 0.6451], ["O", 0.7111, 0.3858, 0.963], ["O", 0.8927, 0.8007, 0.657], ["N", 0.8197, 0.6782, 0.7156], ["O", 0.7072, 0.8328, 0.6953], ["N", 0.1735, 0.3254, 0.9588], ["Ta", 0.3688, 0.5692, 0.7322], ["O", 0.4639, 0.1102, 0.7652], ["O", 0.4891, 0.9875, 0.6026], ["O", 0.5585, 0.521, 0.9663], ["O", 0.8497, 0.69, 0.6013], ["O", 0.5836, 0.4713, 0.6544], ["O", 0.1281, 0.292, 0.6018], ["O", 0.8389, 0.7055, 0.9638], ["O", 0.6599, 0.2012, 0.917], ["N", 0.3497, 0.428, 0.7533], ["O", 0.046, 0.9665, 0.9204], ["N", 0.0171, 0.1827, 0.6483], ["Ta", 0.1565, 0.9825, 0.889], ["O", 0.378, 0.5034, 0.6973], ["O", 0.9879, 0.497, 0.8688], ["Ta", 0.5031, 0.8253, 0.6246], ["O", 0.9358, 0.4333, 0.7188], ["O", 0.1795, 0.3002, 0.8036], ["O", 0.0565, 0.0227, 0.8176], ["Ta", 0.1683, 0.4779, 0.9409], ["Ta", 0.8324, 0.3437, 0.9395], ["O", 0.0306, 0.508, 0.6014], ["Nb", 0.5086, 0.3309, 0.6229], ["O", 0.5417, 0.1404, 0.8593], ["Ta", 0.8555, 0.8765, 0.9399], ["N", 0.699, 0.87, 0.9627], ["N", 0.7964, 0.1744, 0.9609], ["Nb", 0.6816, 0.1692, 0.6271], ["N", 0.8271, 0.1898, 0.6037], ["Nb", 0.1312, 0.437, 0.8712], ["N", 0.3327, 0.1555, 0.6034], ["N", 0.0089, 0.0156, 0.9654], ["O", 0.3432, 0.0011, 0.7223], ["Nb", 0.9078, 0.6766, 0.6838], ["N", 0.9532, 0.707, 0.8169], ["O", 0.815, 0.489, 0.6757], ["Nb", 0.2627, 0.9928, 0.7574], ["Nb", 0.9938, 0.6018, 0.8983], ["Nb", 0.6805, 0.9716, 0.6857], ["N", 0.1635, 0.8335, 0.6035], ["Ta", 0.1438, 0.2032, 0.8366], ["O", 0.248, 0.5784, 0.8535], ["Ta", 0.1842, 0.2699, 0.7664], ["O", 0.3418, 0.2089, 0.8284], ["O", 0.1687, 0.6509, 0.9153], ["N", 0.277, 0.1864, 0.9074], ["O", 0.3149, 0.1608, 0.9651], ["N", 0.6268, 0.9791, 0.6477], ["Nb", 0.3042, 0.8196, 0.9421], ["Ta", 0.6733, 0.0006, 0.9421], ["Ta", 0.8613, 0.1225, 0.7385], ["O", 0.0256, 0.2733, 0.8482], ["O", 0.2423, 0.9237, 0.7958], ["Ta", 0.3744, 0.3687, 0.8947], ["O", 0.3276, 0.8275, 0.6418], ["O", 0.2697, 0.3514, 0.8614], ["O", 0.2572, 0.4545, 0.9059], ["O", 0.5286, 0.4553, 0.9171], ["N", 0.1833, 0.1032, 0.7568], ["Ta", 0.4342, 0.4967, 0.6616], ["O", 0.0216, 0.7764, 0.8898], ["N", 0.8211, 0.2835, 0.6519], ["O", 0.8555, 0.9506, 0.7453], ["O", 0.0013, 0.4661, 0.9626], ["O", 0.6625, 0.4093, 0.8151], ["N", 0.3135, 0.326, 0.645], ["O", 0.7019, 0.1111, 0.7533], ["O", 0.4649, 0.6636, 0.6456], ["Ta", 0.5231, 0.282, 0.8388], ["N", 0.182, 0.8307, 0.9626], ["Ta", 0.8032, 0.3247, 0.6932], ["O", 0.1689, 0.0016, 0.6445], ["Ta", 0.5185, 0.0685, 0.8953], ["O", 0.0853, 0.0687, 0.868], ["N", 0.8271, 0.5021, 0.9189], ["Ta", 0.1617, 0.6534, 0.626], ["O", 0.4982, 0.4609, 0.6006], ["O", 0.325, 0.6864, 0.6013], ["N", 0.7546, 0.671, 0.7731], ["O", 0.0693, 0.6947, 0.7011], ["O", 0.8147, 0.9949, 0.9188], ["Nb", 0.9893, 0.3146, 0.63], ["Ta", 0.32, 0.9993, 0.6259], ["O", 0.6283, 0.8247, 0.6002], ["Ta", 0.9855, 0.8185, 0.6236], ["N", 0.6458, 0.3102, 0.6041], ["Nb", 0.1115, 0.8871, 0.8217], ["N", 0.2984, 0.6434, 0.9597], ["O", 0.2086, 0.9252, 0.8552], ["O", 0.5509, 0.7062, 0.7403], ["N", 0.6273, 0.2529, 0.7088], ["N", 0.4863, 0.9568, 0.9585], ["O", 0.539, 0.9412, 0.7102], ["N", 0.0281, 0.2697, 0.7513], ["N", 0.8333, 0.1496, 0.7003], ["O", 0.752, 0.7105, 0.9184], ["Nb", 0.1698, 0.1475, 0.9458], ["O", 0.3284, 0.9712, 0.9068], ["Ta", 0.0547, 0.6188, 0.7369], ["Ta", 0.5391, 0.0938, 0.7312], ["O", 0.2217, 0.6101, 0.7397], ["O", 0.1365, 0.4969, 0.6464], ["O", 0.1167, 0.7974, 0.7507]]}, "definitions": "The barrier for holes is the channel's valence edge less the insulator's, and that for electrons is the insulator's conduction edge less the channel's. By our own rule, the glass's valence edge passes over one filled level for every 20 anions, which in oxides usually puts it 0.2 to 0.7 eV under the highest, and with nitrogen can put it further. Its conduction edge passes over up to as many empty levels that are spread over fewer than ten atoms.", "run_times": ["r²SCAN and HSE06 on the channel's crystal (4 atoms): 11 s on 16 vCPUs (Intel Xeon).", "melt, quench and vibrations of the glass with PET-MAD, 6 runs (95 atoms): 1,783 to 2,959 s each on 4 vCPUs (AMD EPYC).", "r²SCAN relaxation of the glass in the DFT code, 6 runs (95 atoms): 259 to 1,347 s each on 16 vCPUs (Intel Xeon).", "levels of the glass in the DFT code, once with HSE06 and twice with dielectric-dependent PBE0, 6 runs (95 atoms): 275 to 413 s each on 16 vCPUs (Intel Xeon).", "melt and quench of the insulator on the channel with PET-MAD, 10 runs (287 atoms): 957 to 2,280 s each on 16 vCPUs (AMD EPYC, Intel Xeon).", "r²SCAN relaxation of the stack in the DFT code, 10 runs (377 atoms): 342 to 1,362 s each on 16 vCPUs (Intel Xeon)."]}